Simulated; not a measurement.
{"formula": "Cu4Zr7S16", "space_group": "R3m", "property": "relaxed structure and formation energy", "method": {"name": "r²SCAN", "program": "dft", "known_error": "On compounds other than oxides and halides in our tests, it missed measured formation enthalpies by 0.06 eV per atom and volumes by 1.6% on average. Its competing phases and elements may have used one too. Put on one zero, their energies agreed within 0.13 meV per atom in nine of ten, but about one magnetic run in fifty ended in another state."}, "notes": ["A learned potential took the relaxation's first steps, and DFT finished it. No distortion of lower symmetry was looked for, except any that an order of spins or orbitals brings, so the crystal may be unstable against one.", "The hull is built from a list of measured and predicted phases of these elements, in the same method. Most of those were relaxed by a learned potential and then loosely by DFT, which in a few left the potential's cell as it was.", "In our tests the cohesive energies of 22 transition metals missed by 0.4 eV per atom on average, and a compound carries its elements' errors in proportion.", "A label such as Cu1 counts that element's sites, in the structure's order.", "The formation energy is relative to fcc Cu, ω-Zr (lower in r²SCAN than its usual form) and orthorhombic S₈.", "Our list of phases has no other structure of this formula, so none was compared.", "r²SCAN puts Cu's and Ag's filled d levels too high, so such a compound's gap is typically 0.6 to 1.1 eV too narrow, and can close."], "caution": "Some of these results are doubtful; see the notes after them.", "structure": {"cell": {"a": 7.424, "c": 35.788}, "sites": [["Cu", "3a", 0, 0, 0], ["Cu", "3a", 0, 0, 0.119], ["Cu", "3a", 0, 0, 0.2866], ["Cu", "3a", 0, 0, 0.6202], ["Zr", "3a", 0, 0, 0.8099], ["Zr", "9b", 0.1616, 0.8384, 0.3891], ["Zr", "9b", 0.1676, 0.8324, 0.8931], ["S", "3a", 0, 0, 0.1845], ["S", "3a", 0, 0, 0.4304], ["S", "3a", 0, 0, 0.6838], ["S", "3a", 0, 0, 0.9341], ["S", "9b", 0.1612, 0.8388, 0.7658], ["S", "9b", 0.1678, 0.8322, 0.2642], ["S", "9b", 0.1694, 0.8306, 0.0176], ["S", "9b", 0.1743, 0.8257, 0.5178]], "relaxed_in": "r²SCAN", "before_relaxation": {"source": "a guess, made by putting other elements into another crystal's structure, and relaxing or resizing it with learned potentials", "space_group": "R3m", "cell": {"a": 7.432, "c": 35.841}, "sites": [["Cu", "3a", 0, 0, 0], ["Cu", "3a", 0, 0, 0.1199], ["Cu", "3a", 0, 0, 0.2902], ["Cu", "3a", 0, 0, 0.6212], ["Zr", "3a", 0, 0, 0.8107], ["Zr", "9b", 0.162, 0.838, 0.3895], ["Zr", "9b", 0.1675, 0.8325, 0.8939], ["S", "3a", 0, 0, 0.1853], ["S", "3a", 0, 0, 0.4307], ["S", "3a", 0, 0, 0.6845], ["S", "3a", 0, 0, 0.9343], ["S", "9b", 0.1611, 0.8389, 0.7663], ["S", "9b", 0.1675, 0.8325, 0.2652], ["S", "9b", 0.1702, 0.8298, 0.0174], ["S", "9b", 0.1738, 0.8262, 0.5185]]}}, "values": {"formation_energy_eV_per_atom": -1.464, "energy_above_hull_meV_per_atom": 0, "cohesive_energy_eV_per_atom": 5.27, "band_gap_eV": 0.46, "gap_is_direct": true, "least_direct_gap_eV": 0.46, "density_g_per_cm3": 4.1, "volume_Å3_per_atom": 21.09, "magnetic_order": "none", "dimensions_of_bonding": 3, "is_polar": true, "nearest_neighbours_Å": {"Cu–S": 2.27, "Zr–S": 2.5}, "neighbours": {"Cu1 and Cu4": "4 S at 2.27 to 2.36 Å [CuS₄ tetrahedron, angles 106 to 113°]", "Cu2": "4 S (3 at 2.33 and 1 at 2.34 Å) [CuS₄ tetrahedron]", "Cu3": "6 S (3 at 2.30 and 3 at 3.12 Å) and 3 Zr at 3.03 Å [1 more S at 3.65 Å]", "Zr1 and Zr2": "6 S at 2.50 to 2.65 Å [ZrS₆ octahedron, angles 85 to 94°]", "Zr3": "6 S (2 at 2.53, 2 at 2.58 and 2 at 2.61 Å) and 1 Cu at 3.03 Å [ZrS₆ octahedron, angles 87 to 95°]", "S1, S3, S4 and S5": "1 Cu at 2.28 to 2.36 Å and 3 Zr at 2.61 to 2.65 Å", "S2 and S8": "3 Zr at 2.52 to 2.58 Å", "S6": "2 Cu at 2.28 and 2.30 Å (139° apart) and 2 Zr at 2.53 Å", "S7": "2 Cu at 2.27 and 3.12 Å and 2 Zr at 2.50 Å"}, "shortest_distances_of_other_pairs_Å": {"Zr–Zr": 3.6}, "lowest_mixture_of_other_formulas": [{"formula": "ZrS2", "space_group": "P-3m1", "share_of_atoms": 0.556, "formation_energy_eV_per_atom": -1.793, "structure_is_from": "the Materials Project"}, {"formula": "Cu2ZrS3", "space_group": "C2/m", "share_of_atoms": 0.444, "formation_energy_eV_per_atom": -1.032, "structure_is_by_analogy": true}], "energy_above_that_mixture_meV_per_atom": -9}, "notes_on_the_results": {"notes": ["With a gap as narrow as this crystal's, r²SCAN can put the wrong valley lowest, as it does in Ge.", "Through their 4 S, Cu1 and Cu4 each share corners with 3 Cu (Cu–S–Cu 116 to 139°) and 9 Zr. Through its 4 S, Cu2 shares corners with 12 Zr. Through its 6 S, Cu3 shares edges with 6 Zr, and corners with 6 Cu (Cu–S–Cu 116 to 139°). Through its 6 S, Zr1 shares edges with 6 Zr, and corners with 3 Cu. Through its 6 S, Zr2 shares edges with 1 Cu and 5 Zr, and corners with 5 Cu. Through its 6 S, Zr3 shares edges with 1 Cu and 5 Zr, and corners with 4 Cu.", "No moments survive from a start with parallel spins.", "The band gap is direct, at Γ."]}, "run_times": {"relaxation_and_ground_state": ["The learned potential PET-MAD, first guess at the structure, which DFT may not use (27 atoms): 27 s on 4 vCPUs (AMD EPYC).", "r²SCAN single point (27 atoms, 25 k-points, spin-polarised): 43 s on 4 vCPUs (AMD EPYC).", "r²SCAN single point, 2 runs (27 atoms): 19 s (108 k-points) and 23 s (128 k-points) on 16 vCPUs (AMD EPYC).", "r²SCAN relaxation (27 atoms, 32 k-points, 6 steps): 20 s on 16 vCPUs (AMD EPYC).", "r²SCAN single point with band energies, 4 runs (27 atoms, 49 k-points): from 18 s (bands at 12 k-points) to 32 s (bands at 46 k-points) on 16 vCPUs (AMD EPYC), summing to 89 s.", "Together these used 45 vCPU-minutes."]}}